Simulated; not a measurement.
{"formula": "Zr2Ti3Co2", "space_group": "C2/m", "property": "Bader charges", "method": {"name": "r²SCAN, with Bader's analysis of the density", "program": "our DFT code", "known_error": "In our tests on over 100 crystals, our DFT code's and VASP's mean charges of an element differed by 0.01 e in the median, and by about 0.3 e at most, in perchlorates, where our DFT code's match a calculation with all the electrons."}, "notes": ["Sites are numbered by element in the order of the structure's list, and are given only where an element's atoms differ by 0.05 e or more.", "A Bader charge is not an oxidation state: in a salt it's usually smaller, and in an alloy it also counts how the atoms share the space.", "Our own script averages the atoms' charges, and gives any maximum of the density on a bond between two like atoms of a non-metal or metalloid to those atoms.", "Electrons between the atoms, as in an electride, count as an atom's unless the density has a maximum there.", "The remaining notes are on the crystal's structure and ground state.", "r²SCAN puts the magnetic metals Cr, Fe and Co too low in energy beside many of their compounds, so one that has been made can seem unstable, most of all where that element is among its competing phases."], "caution": "The crystal's structure or ground state is in some doubt; see the notes after the results.", "structure": {"cell": {"a": 10.333, "b": 3.827, "c": 6.74, "beta": 118.8}, "sites": [["Zr", "4i", 0.3576, 0, 0.2086], ["Ti", "2a", 0, 0, 0], ["Ti", "4i", 0.129, 0, 0.4515], ["Co", "4i", 0.3587, 0, 0.7849]], "relaxed_in": "r²SCAN", "starting_structure": "a calculated one from the Alexandria database"}, "values": {"mean_charges_e": {"Zr": 1.06, "Ti": 0.68, "Co": -2.08}, "charges_of_unlike_sites_e": {"Ti1": 0.8, "Ti2": 0.62}, "mean_basin_volumes_Å3": {"Zr": 17.3, "Ti": 13.5, "Co": 20.8}}, "ground_state": {"method": "r²SCAN", "program": "our DFT code", "energy_above_hull_meV_per_atom": 106, "magnetic_order": "none"}, "notes_on_the_results": {"notes": ["The remaining notes are on the crystal's structure and ground state.", "Started from a learned potential's guess instead, DFT relaxes the crystal into another form, with space group C2/m and 16.75 Å³ per atom, which is 46 meV per atom lower, and which the energy above the hull doesn't count."]}, "run_times": {"this_property": ["Our DFT code, r²SCAN single point with Bader charges (7 atoms, 800 k-points): 17 s on 16 vCPUs (AMD EPYC)."]}}